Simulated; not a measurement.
{"formula": "TlBaPSe4", "space_group": "P2_1/m", "property": "spin–orbit splittings at the band edges", "method": {"name": "r²SCAN with spin–orbit coupling", "program": "dft", "known_error": "In our tests on 11 semiconductors with no atom heavier than tellurium, r²SCAN's split-off energies were typically 5% under the measured ones (in Carrier and Wei, arXiv:cond-mat/0403409), while its gaps are usually too narrow, and its spin splittings have had only one test against measurement (Sakano et al., arXiv:1205.3005)."}, "notes": ["The bands, and so the gap, were made self-consistent with spin–orbit coupling, with no atom moved.", "The crystal has an inversion, which with time reversal keeps every level twofold, so no band's spins are split.", "Coordinates of k are in the reciprocal axes of the conventional cell.", "The remaining notes are on the crystal's structure and ground state.", "The gap in r²SCAN+rVV10 is typically 20 to 30% too narrow, by our tests."], "structure": {"cell": {"a": 6.859, "b": 6.985, "c": 9.107, "beta": 108.26}, "sites": [["Tl", "2e", 0.2055, 0.25, 0.414], ["Ba", "2e", 0.281, 0.25, 0.9627], ["P", "2e", 0.6825, 0.25, 0.7749], ["Se", "2e", 0.8293, 0.25, 0.0322], ["Se", "2e", 0.9007, 0.25, 0.6447], ["Se", "4f", 0.4779, 0.5015, 0.7172]], "relaxed_in": "r²SCAN+rVV10", "starting_structure": "a calculated one from the Alexandria database"}, "values": {"r²SCAN_gap_without_the_coupling_eV": 1.5, "r²SCAN_gap_with_the_coupling_eV": 1.45, "valence_top_at": "zone-boundary point k = (0.5, 0, 0)", "conduction_bottom_at": "zone-boundary point k = (0.5, 0, −0.5)", "valence_spin_splitting_meV": 0, "valence_spin_splitting_coefficient_α_eV_Å": 0, "conduction_spin_splitting_meV": 0, "conduction_spin_splitting_coefficient_α_eV_Å": 0}, "ground_state": {"method": "r²SCAN+rVV10", "program": "dft", "energy_above_hull_meV_per_atom": 9, "magnetic_order": "none"}, "notes_on_the_results": {"notes": ["Without the coupling, neither edge is a threefold level that lies clear of the other bands, so no split-off energy is given."]}, "run_times": {"this_property": ["r²SCAN single point, 2 runs (14 atoms): 16 s (24 k-points) and 40 s (96 k-points) on 4 vCPUs (Intel Xeon).", "r²SCAN single point with band energies, 2 runs (14 atoms, 24 k-points): 11 s (bands at 32 k-points) and 13 s (bands at 76 k-points) on 16 vCPUs (Intel Xeon).", "r²SCAN single point with band energies (14 atoms, 24 k-points, bands at 17 k-points): 26 s on 4 vCPUs (Intel Xeon).", "r²SCAN+SOC single point with band energies (14 atoms, 24 k-points, with a search for the band edges over many further k-points): 36 s on 16 vCPUs (Intel Xeon).", "Together these used 21 vCPU-minutes."]}}